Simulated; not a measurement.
{"formula": "LaIrPdGe2", "space_group": "I-4m2", "property": "band gap", "method": {"name": "HSE06, without phonons or spin–orbit coupling", "program": "dft", "known_error": "In our tests HSE06 closed several narrow gaps, of up to 0.3 eV, and an optical one of 0.75 eV. A zero can also be false where the real crystal has a lower symmetry."}, "structure": {"cell": {"a": 4.29, "c": 10.406}, "sites": [["La", "2a", 0, 0, 0], ["Ir", "2c", 0, 0.5, 0.25], ["Pd", "2d", 0, 0.5, 0.75], ["Ge", "4e", 0, 0, 0.3734]], "relaxed_in": "r²SCAN", "starting_structure": "a calculated one from the Alexandria database"}, "values": {"band_gap_eV": 0.0, "band_gap_with_spin_orbit_eV": null}, "ground_state": {"method": "r²SCAN", "program": "dft", "energy_above_hull_meV_per_atom": 84, "band_gap_eV": 0.0, "band_gap_with_spin_orbit_eV": 0.0, "magnetic_order": "none"}, "notes_on_the_results": {"notes": ["HSE06 with spin–orbit coupling wasn't run, since so plain a metal would have no gap with it either.", "The remaining notes are on the crystal's structure and ground state.", "The crystal lies 84 meV per atom above another structure of this formula, one from OQMD in space group P4/nmm."]}, "run_times": {"this_property": ["HSE06 single point with band energies (5 atoms, 147 k-points, bands at 10 k-points): 37 s on 16 vCPUs (Intel Xeon)."]}}